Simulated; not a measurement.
{"formula": "Ti4Mo2C3P3", "space_group": "C2/c", "property": "Bader charges", "method": {"name": "r²SCAN, with Bader's analysis of the density", "program": "our DFT code", "known_error": "In our tests on over 100 crystals, our DFT code's and VASP's mean charges of an element differed by 0.01 e in the median, and by about 0.3 e at most, in perchlorates, where our DFT code's match a calculation with all the electrons."}, "notes": ["A Bader charge is not an oxidation state: in a salt it's usually smaller, and in an alloy it also counts how the atoms share the space.", "Our own script averages the atoms' charges, and gives any maximum of the density on a bond between two like atoms of a non-metal or metalloid to those atoms.", "Electrons between the atoms, as in an electride, count as an atom's unless the density has a maximum there."], "values": {"mean_charges_e": {"Ti": 1.62, "Mo": 1.19, "C": -1.77, "P": -1.19}, "mean_basin_volumes_Å3": {"Ti": 8.5, "Mo": 12.5, "C": 11.9, "P": 18.3}}, "structure": {"cell": {"a": 9.578, "b": 5.548, "c": 11.717, "beta": 105.79}, "sites": [["Ti", "8f", 0.1171, 0.0821, 0.102], ["Ti", "8f", 0.2153, 0.0844, 0.398], ["Mo", "8f", 0.0534, 0.415, 0.9052], ["C", "4c", 0.25, 0.25, 0], ["C", "8f", 0.0856, 0.2432, 0.5], ["P", "4e", 0, 0.9149, 0.25], ["P", "8f", 0.1661, 0.4172, 0.2506]], "relaxed_in": "r²SCAN", "starting_structure": "a calculated one from the Open Quantum Materials Database"}, "ground_state": {"method": "r²SCAN", "program": "our DFT code", "energy_above_hull_meV_per_atom": 14, "magnetic_order": "none"}, "run_times": {"this_property": ["Our DFT code, r²SCAN single point with Bader charges (24 atoms, 288 k-points): 26 s on 16 vCPUs (AMD EPYC)."]}}